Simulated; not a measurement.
{"formula": "FrBiPo2", "space_group": "R-3m", "property": "band gap", "method": {"name": "HSE06, without phonons or spin–orbit coupling, but for the values that name the coupling", "program": "dft", "known_error": "In our tests on 56 compounds of Tl, Pb or Bi, HSE06 without spin–orbit coupling missed the measured gap by 0.5 eV on average, and was usually too wide."}, "notes": ["HSE06's band edges were sought on its k-mesh, at points where the ground state's bands lie at or near their edges, and where its own levels pointed to a narrower gap. So a place that symmetry doesn't fix is usually taken from those bands, and is only rough.", "The change that spin–orbit coupling makes to the gap is from HSE06 made self-consistent with it.", "In our tests on 16 gaps under 4 eV, HSE06 with the coupling was 0.2 eV narrower than measured on average, and it can be 1 eV narrower in an ionic crystal.", "Coordinates of k are in the reciprocal axes of the conventional cell.", "The remaining notes are on the crystal's structure and ground state.", "Nearly all the compounds of Fr and Po from which the hull is built are copies of like elements' compounds, so a missing competing phase is likelier than usual."], "caution": "Some of these results are doubtful; see the notes after them.", "structure": {"cell": {"a": 4.685, "c": 27.758}, "sites": [["Fr", "3a", 0, 0, 0], ["Bi", "3b", 0, 0, 0.5], ["Po", "6c", 0, 0, 0.231]], "relaxed_in": "r²SCAN+rVV10", "starting_structure": "a guess, made by putting other elements into another crystal's structure, with its cell estimated from like compounds, by learned potentials and a fit to DFT's volumes"}, "values": {"band_gap_eV": 0.82, "gap_type": "indirect", "valence_top_at": "near k = (0.09, 0.09, 0)", "conduction_bottom_at": "zone-boundary point k = (0, 0, 1.5)", "least_direct_gap_eV": 0.98, "least_direct_gap_at": "zone-boundary point k = (0, 0, 1.5)", "band_gap_with_spin_orbit_eV": 0.0}, "ground_state": {"method": "r²SCAN+rVV10", "program": "dft", "energy_above_hull_meV_per_atom": 0, "band_gap_eV": 0.68, "band_gap_with_spin_orbit_eV": 0.0, "magnetic_order": "none"}, "notes_on_the_results": {"notes": ["With the coupling, any gap is under 0.05 eV.", "The remaining notes are on the crystal's structure and ground state.", "Spin–orbit coupling takes the ground state's density of states at the Fermi level from 0.00 to 0.09 per eV per atom."]}, "run_times": {"this_property": ["HSE06 single point with band energies (4 atoms, 100 k-points, bands at 5 k-points): 53 s on 16 vCPUs (Intel Xeon).", "HSE06+SOC single point with band energies (4 atoms, 100 k-points, bands at 3 k-points): 58 min on 32 vCPUs (Intel Xeon).", "Together these used 31 vCPU-hours."]}}